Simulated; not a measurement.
{"material": "amorphous Si₆₁Al₃₉ oxide", "family": "silicate, aluminate and oxynitride glasses", "design": {"Al": 39, "Mg": 0, "Sr": 0, "La": 0, "Y": 0, "Sc": 0, "Ta": 0, "Ti": 0, "nitrogen": 0}, "nominal_atomic_percent": {"Si": 21.75, "Al": 13.9, "O": 64.35}, "method": "A learned potential (a NEP fitted to r²SCAN) cooled 16 melts of about 402 atoms from 3810 K at 7 K/ps in LAMMPS. Anions were kept from pairing in the melts, and any percentage of N in the name is of the anions. The densities and neighbours are the potential's, at 300 K, over the 16 that stayed amorphous. The mean coordination counts the anions around a cation, which lie within 2.4 Å of Al and 2.1 Å of Si. The neighbours are counted in the same way. The rest are means over small cells, which the potential quenched faster. r²SCAN in the DFT code relaxed the atoms without spin, in a cell whose volume the potential had set, and HSE06 was run on the result. A gap lies between a cell's highest filled and lowest empty levels at Γ, so tail and defect states count. The formation energy is from the elements' crystals and O₂ and N₂ molecules, with no correction. The quench is many orders of magnitude faster than any real melt's, and the glass has no hydrogen or pores, so a deposited film may be denser or lighter. This composition may crystallise or unmix when it is really melted.", "check_against_measurements": {"summary": "This method's density was compared with 56 measurements on bulk silicate, aluminate and oxynitride glasses, of which 23 were new after the potential's last refit. It was 4% low on average and 11% low at worst, in the only glass with Ta, and a change between two glasses was off by 3.7% (root mean square). Only one glass had Ti, and every one with nitrogen also had Mg, Sr, Sc, Y or La. The number density is the same quantity over the known mean mass, so it has the same errors. No deposited film was compared, and nor was any gap, formation energy or coordination number.", "properties": {"density": {"bar": "met", "least_change_taken_as_resolved": "8%"}, "number density": {"bar": "met", "least_change_taken_as_resolved": "8%"}}}, "density_g_per_cm3": {"mean": 2.386, "standard_error": 0.007}, "atoms_per_nm3": {"mean": 71.288, "standard_error": 0.224}, "mean_coordination": {"mean": 4.083, "standard_error": 0.005}, "formation_energy_ev_per_atom": {"mean": -2.966, "standard_error": 0.009}, "r2scan_gap_ev": {"mean": 4.7, "standard_error": 0.141}, "hse06_gap_ev": {"mean": 5.809, "standard_error": 0.141}, "each_glass_density_g_per_cm3": [2.327, 2.366, 2.386, 2.404, 2.328, 2.368, 2.421, 2.391, 2.421, 2.388, 2.384, 2.434, 2.404, 2.392, 2.368, 2.391], "neighbours": {"Al": {"O": {"number": 4.209, "distance_angstrom": 1.803}}, "Si": {"O": {"number": 4.002, "distance_angstrom": 1.629}}}, "small_cells": {"asked": 6, "relaxed": 6, "with_hse06": 6, "whose_relaxation_ended_early": 0, "with_crystalline_order": 0}, "run_times": ["a learned potential's quench at 7 K/ps in LAMMPS, 4 melts to a run, 4 runs (401 atoms): 2,753 to 4,219 s each on 4 vCPUs (AMD EPYC, Intel Xeon).", "a learned potential's quench of 6 small cells in LAMMPS (84 atoms): 186 s on 4 vCPUs (Intel Xeon).", "r²SCAN relaxation, 6 runs (76 to 84 atoms): 15 to 30 s each on 16 vCPUs (AMD EPYC, Intel Xeon).", "r²SCAN single point, 6 runs (76 to 84 atoms): 5 to 10 s each on 16 vCPUs (AMD EPYC, Intel Xeon).", "HSE06 single point, 6 runs (76 to 84 atoms): 11 to 61 s each on 16 vCPUs (AMD EPYC, Intel Xeon)."]}